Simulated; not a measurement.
{"formula": "CdInSbS", "space_group": "R3m", "property": "surface energy and work function", "of": {"face": "(0 0 0 1)", "terminations": ["Cd, with S at 0.75 Å beneath it as cut", "Sb, with In at 1.02 Å beneath it as cut"]}, "method": {"name": "r²SCAN+rVV10 on a slab", "program": "dft", "known_error": "In our r²SCAN tests, work functions were 0.2 eV too low on average and up to 0.7 (37 faces of 16 crystals), and five elements' mean surface energies within 21% of measurement; compounds' are untested."}, "notes": ["The surface stress is rough: in our test on one face of a metal, it went from 0.8 to 1.9 N/m with the mesh and the thickness.", "The cut breaks 5.9 Cd–Sb (2.78 Å) bonds per nm², for the two new faces together.", "The slab's two sides differ, so its energy and stress are their means, and any pair of numbers is in the order of the terminations.", "The slab is bare and stoichiometric. A learned potential (PET-OMat) chose its cut and starting positions, from which r²SCAN+rVV10 relaxed it, with its middle held. A reconstruction may have been missed, and no other thickness was tried.", "The values leave out spin–orbit coupling."], "caution": "The crystal's structure or ground state is in some doubt; see the notes after the results.", "structure": {"cell": {"a": 4.421, "c": 21.256}, "sites": [["Cd", "3a", 0, 0, 0], ["In", "3a", 0, 0, 0.4879], ["Sb", "3a", 0, 0, 0.869], ["S", "3a", 0, 0, 0.3689]], "relaxed_in": "r²SCAN+rVV10", "starting_structure": "a guess, made by putting other elements into a structure that a learned potential had relaxed, and scaling its cell", "slab": {"atoms": 8, "thickness_A": 14.2, "surface_cell": {"a": 4.42, "b": 4.42, "gamma": 120.0}}}, "values": {"mean_surface_energy_J_per_m2": 0.8, "work_function_eV": [2.85, 5.72], "mean_tensile_surface_stress_averaged_over_directions_N_per_m": 0.5, "outer_atoms_move_out_from_slab_middle_A": [{"Cd": -0.61}, {"Sb": 0.28}]}, "ground_state": {"method": "r²SCAN+rVV10", "program": "dft", "energy_above_hull_meV_per_atom": 70, "magnetic_order": "none"}, "notes_on_the_results": {"notes": ["The remaining notes are on the crystal's structure and ground state.", "The ground state's bands, in r²SCAN+rVV10, touch or overlap only slightly, and that functional can close a real gap."]}, "run_times": {"this_property": ["The learned potential PET-OMat, first guess at the structure, which DFT may not use (4 atoms): 8 s on 4 vCPUs (AMD EPYC).", "The learned potential PET-OMat, screening and relaxations of candidate slabs, 3 runs (at most 112 atoms): from 33 s (1 face) to 2.4 min (12 faces) on 16 vCPUs (AMD EPYC), summing to 3.7 min.", "r²SCAN+rVV10 relaxation in a fixed cell, 4 runs (cell with vacuum): from 12 s (8 atoms, 81 k-points, 5 steps) to 2.7 min (32 atoms, 25 k-points, 11 steps) on 16 vCPUs (AMD EPYC), summing to 4.8 min.", "r²SCAN+rVV10 single point, 4 runs: from 41 s (16 atoms, 104 k-points, cell with vacuum) to 2.1 min (32 atoms, 56 k-points, cell with vacuum) on 16 vCPUs (AMD EPYC), summing to 5.0 min.", "r²SCAN+rVV10 single point, 4 runs: from 20 s (8 atoms, 169 k-points, cell with vacuum) to 91 s (4 atoms, 1,920 k-points) on 4 vCPUs (AMD EPYC), summing to 4.1 min.", "r²SCAN+rVV10 single point with band energies, 3 runs (cell with vacuum): from 71 s (16 atoms, 104 k-points, bands at 32 k-points) to 2.2 min (28 atoms, 64 k-points, bands at 20 k-points) on 16 vCPUs (AMD EPYC), summing to 5.5 min.", "Together these used 5.3 vCPU-hours.", "These runs were for 4 cuts of its faces together."]}}